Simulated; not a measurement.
{"material": "amorphous Si₆₄C₁₉H₁₀N₇ at 2.044 g/cm³", "family": "covalent amorphous films", "design": {"base": "Si", "second": "H", "second_percent": 10, "third": "N", "third_percent": 7, "fourth": "C", "fourth_percent": 19, "packing": 84}, "nominal_atomic_percent": {"C": 19.0, "H": 10.0, "N": 7.0, "Si": 64.0}, "method": "One cell of this glass, which learned potentials quenched from the melt and DFT then relaxed. One cell's values scatter about the glass's. Springs hindered gas molecules from forming while it was hot, and where there is Si they also hinder any O from bonding to C or H. The density is an input. So fast a quench leaves far more dangling bonds than a real film has, and the composition may really crystallise or unmix. VASP then calculated the cells in r²SCAN+rVV10 at one k-point, without spin. A cell counts as relaxed if no force is over 0.15 eV/Å. A learned potential proposes how the ions follow a strain or a field, and directions in which it slides are pinned. That can leave one cell's modulus a fifth too high. The moduli are Voigt's averages, an upper bound. Neighbours are counted within 0.4 Å of the sum of their covalent radii but not across four-membered rings, and their means are over the atoms other than hydrogen. The mean bond length averages each kind of bond's median, and leaves out bonds to hydrogen. The formation energy is from the elements' crystals and molecules, whose runs had their own cutoff and k-meshes, with no correction. The electrons' responses are plain r²SCAN's. The spectrum is of independent electrons on a finer mesh, with the empty bands raised by HSE06's shift. The index is at 633 nm, from ε∞ in a finite field, with that spectrum's dispersion. A defect's absorption can pull a cell's index below √ε∞.", "check_against_measurements": {"summary": "Against measurements on deposited films, at their measured densities, this method's mean error, and its root-mean-square error in a change, were: Young's modulus 15% high and 31% (9 cases, and 4 with no value); index 31% high and 76% (10 cases, and 7 with no value); dielectric constant κ 4% low and 23% (13 cases, and 1 with no value). Over amorphous materials of all sorts, they were 1% high and 2% for 50 bond lengths, and 1% high and 13% for 53 coordination numbers. The index did no better than predicting no change. No formation energy or thermal conductivity was compared.", "properties": {"Young's modulus": {"bar": "missed, with an error in a change of 31%, against a bar of 22% and 143% for predicting no change", "least_change_taken_as_resolved": "37%"}, "dielectric constant κ": {"bar": "missed, with an error in a change of 23%, against a bar of 15% and 40% for predicting no change", "least_change_taken_as_resolved": "27%"}, "mean bond length": {"bar": "missed, with an error in a change of 2.7% among films, against a bar of 2% and 22% for predicting no change", "least_change_taken_as_resolved": "4%"}, "mean coordination number": {"bar": "missed, with an error in a change of 13% (15% among films), against a bar of 10% and 69% for predicting no change", "least_change_taken_as_resolved": "17%"}}, "failed": {"refractive index": "an error in a change of 76%, against a bar of 3.5% and 18% for predicting no change"}}, "atoms_in_the_cell": {"C": 21, "H": 11, "N": 7, "Si": 69}, "density_g_per_cm3": 2.044, "youngs_modulus_gpa": 82.273, "mean_coordination": 3.804, "mean_bond_length_angstrom": 2.094, "formation_energy_ev_per_atom": 0.197, "pressure_gpa": -2.443, "bulk_modulus_gpa": 48.142, "shear_modulus_gpa": 33.852, "hse06_gap_between_levels_at_gamma_ev": 0.172, "failures": ["It gave no response to a field. Its gap in r²SCAN is under 0.25 eV, which is too narrow for a finite field."], "structure_from_the_learned_potential": {"cubic_cell_side_angstrom": 12.315, "positions_angstrom": {"C": [[8.012, 8.883, 2.164], [5.079, 6.518, 4.974], [4.488, 11.464, 4.276], [3.56, 10.625, 7.836], [3.971, 7.503, 7.653], [0.757, 11.033, 9.071], [3.1, 10.199, 11.048], [3.099, 4.304, 9.182], [3.986, 7.759, 0.587], [2.745, 9.912, 2.28], [6.212, 0.092, 8.343], [4.06, 1.39, 6.191], [5.877, 3.004, 8.198], [2.907, 8.932, 5.105], [5.751, 9.731, 6.414], [5.295, 8.861, 3.224], [1.924, 6.105, 5.755], [6.089, 10.203, 9.853], [0.557, 5.103, 3.083], [3.282, 6.274, 3.064], [6.843, 7.789, 11.913]], "H": [[10.631, 1.186, 2.779], [2.183, 1.154, 3.678], [6.209, 1.277, 4.453], [10.97, 4.198, 11.63], [7.973, 10.323, 12.155], [5.228, 4.122, 3.329], [2.731, 12.278, 0.523], [8.527, 2.347, 7.714], [11.201, 10.708, 11.068], [0.898, 8.368, 6.897], [0.789, 5.396, 10.343]], "N": [[4.796, 0.274, 11.103], [3.606, 1.107, 8.628], [5.456, 10.233, 0.538], [4.168, 4.516, 6.645], [5.905, 5.631, 8.752], [6.136, 6.347, 2.183], [2.695, 3.564, 4.543]], "Si": [[1.876, 11.269, 12.143], [0.72, 11.809, 7.324], [9.126, 9.129, 7.345], [3.682, 8.375, 11.163], [1.359, 7.92, 5.544], [11.219, 4.596, 0.732], [11.79, 8.391, 1.945], [11.666, 7.918, 4.238], [9.622, 5.588, 2.185], [7.509, 5.037, 9.291], [0.444, 6.247, 1.499], [8.209, 9.976, 3.722], [3.998, 7.806, 4.035], [5.937, 8.434, 10.385], [9.57, 6.011, 10.016], [3.021, 0.106, 7.279], [6.245, 0.823, 10.302], [6.215, 3.137, 10.103], [9.983, 8.3, 9.362], [3.386, 1.095, 10.349], [2.713, 7.7, 9.09], [9.503, 7.905, 1.426], [4.867, 10.853, 11.278], [2.899, 10.6, 3.977], [11.112, 2.362, 5.587], [11.554, 11.158, 5.527], [5.416, 10.769, 8.099], [0.729, 5.214, 7.031], [3.78, 6.146, 6.283], [6.789, 7.745, 3.033], [11.895, 1.466, 7.556], [3.222, 3.131, 6.149], [6.993, 8.407, 6.853], [11.254, 5.638, 3.884], [9.52, 11.258, 8.31], [4.74, 4.428, 8.246], [0.447, 3.461, 2.113], [9.981, 0.4, 6.437], [5.797, 10.242, 4.507], [3.957, 4.669, 0.319], [7.578, 3.492, 7.539], [0.657, 11.709, 3.706], [7.045, 9.441, 0.589], [2.682, 2.932, 1.267], [5.132, 1.424, 7.752], [0.174, 2.373, 9.603], [3.183, 2.255, 3.418], [10.059, 9.353, 5.169], [5.554, 6.649, 0.563], [3.809, 3.452, 10.689], [2.393, 10.075, 9.243], [11.926, 1.569, 3.434], [6.955, 6.803, 5.209], [11.346, 10.347, 9.63], [3.935, 9.178, 6.672], [4.764, 0.897, 4.532], [5.693, 7.296, 8.425], [2.789, 6.488, 1.269], [2.094, 5.194, 4.108], [5.004, 5.581, 3.326], [1.708, 5.628, 9.2], [1.03, 10.242, 1.78], [1.119, 0.223, 10.302], [8.673, 7.437, 11.575], [1.843, 3.244, 8.102], [10.762, 4.679, 5.956], [4.333, 9.338, 1.634], [7.473, 11.493, 9.443], [8.353, 4.88, 5.798]]}}, "structure_relaxed_by_dft": {"cubic_cell_side_angstrom": 12.315, "positions_angstrom": {"C": [[8.04, 8.923, 2.207], [5.086, 6.501, 4.993], [4.511, 11.452, 4.281], [3.54, 10.61, 7.849], [3.969, 7.487, 7.673], [0.744, 10.998, 9.074], [3.101, 10.222, 11.068], [2.986, 4.252, 9.133], [3.998, 7.786, 0.627], [2.787, 9.966, 2.316], [6.201, 0.087, 8.355], [4.062, 1.34, 6.165], [5.838, 2.997, 8.206], [2.917, 8.922, 5.128], [5.733, 9.738, 6.448], [5.31, 8.864, 3.256], [1.928, 6.087, 5.762], [6.098, 10.204, 9.859], [0.58, 5.129, 3.072], [3.302, 6.264, 3.067], [6.87, 7.82, 11.936]], "H": [[10.734, 1.166, 2.778], [2.242, 1.176, 3.254], [6.234, 1.289, 4.408], [10.87, 4.239, 11.684], [8.019, 10.338, 12.16], [5.26, 4.121, 3.317], [2.688, 0.038, 0.537], [8.482, 2.32, 7.725], [11.203, 10.707, 11.074], [0.919, 8.337, 6.946], [0.749, 5.468, 10.358]], "N": [[4.797, 0.274, 11.083], [3.595, 1.088, 8.607], [5.483, 10.264, 0.566], [4.136, 4.47, 6.619], [5.851, 5.609, 8.746], [6.152, 6.363, 2.2], [2.7, 3.521, 4.486]], "Si": [[1.876, 11.31, 12.125], [0.698, 11.737, 7.307], [9.107, 9.162, 7.396], [3.692, 8.391, 11.194], [1.379, 7.907, 5.579], [11.208, 4.646, 0.755], [11.839, 8.418, 1.973], [11.72, 7.905, 4.269], [9.594, 5.585, 2.245], [7.452, 5.02, 9.303], [0.463, 6.283, 1.478], [8.209, 9.898, 3.865], [4.014, 7.799, 4.055], [5.924, 8.439, 10.401], [9.479, 6.016, 10.018], [3.0, 0.078, 7.273], [6.264, 0.789, 10.269], [6.164, 3.095, 10.118], [9.957, 8.29, 9.383], [3.376, 1.032, 10.315], [2.718, 7.691, 9.135], [9.541, 7.916, 1.487], [4.876, 10.856, 11.279], [2.891, 10.565, 4.061], [11.067, 2.271, 5.608], [11.544, 11.14, 5.516], [5.4, 10.762, 8.119], [0.709, 5.194, 7.041], [3.776, 6.122, 6.299], [6.801, 7.749, 3.06], [11.998, 1.457, 7.53], [3.197, 3.072, 6.111], [6.992, 8.415, 6.895], [11.28, 5.644, 3.91], [9.569, 11.318, 8.248], [4.681, 4.402, 8.231], [0.43, 3.48, 2.096], [9.73, 0.268, 6.096], [5.823, 10.205, 4.573], [4.04, 4.829, 0.118], [7.544, 3.462, 7.548], [0.692, 11.69, 3.731], [7.073, 9.48, 0.608], [2.791, 3.249, 1.285], [5.122, 1.401, 7.745], [0.096, 2.338, 9.599], [3.266, 2.265, 3.336], [10.104, 9.276, 5.239], [5.603, 6.709, 0.584], [3.654, 3.425, 10.664], [2.387, 10.056, 9.264], [12.008, 1.564, 3.475], [6.956, 6.826, 5.245], [11.328, 10.348, 9.627], [3.925, 9.155, 6.709], [4.792, 0.913, 4.487], [5.688, 7.286, 8.449], [2.8, 6.505, 1.277], [2.108, 5.19, 4.111], [5.02, 5.584, 3.34], [1.647, 5.657, 9.19], [1.062, 10.297, 1.766], [1.085, 0.219, 10.295], [8.691, 7.443, 11.625], [1.739, 3.216, 7.974], [10.805, 4.622, 5.955], [4.375, 9.373, 1.666], [7.507, 11.478, 9.41], [8.355, 4.921, 5.881]]}}, "run_times": ["melt and quenches on learned NEPs in LAMMPS, and an anneal on PET-MAD-S 1.6, 6 runs (105 to 108 atoms): 7,854 to 8,297 s each on 4 vCPUs (AMD EPYC).", "r²SCAN+rVV10 relaxation in VASP, 6 runs (105 to 108 atoms): 601 to 1,022 s each on 16 vCPUs (AMD EPYC).", "r²SCAN response to a field in VASP, 2 runs (106 atoms): 2,432 to 3,316 s each on 16 vCPUs (AMD EPYC).", "r²SCAN response to a field in VASP (again, by damped steps, as the Born charges had missed their sum rule) (106 atoms): 9,460 s on 16 vCPUs (AMD EPYC).", "r²SCAN+rVV10 force constants in VASP, 2 runs (106 atoms): 659 to 1,065 s each on 16 vCPUs (AMD EPYC).", "r²SCAN+rVV10 elastic constants in VASP, 6 runs (105 to 108 atoms): 1,157 to 2,055 s each on 16 vCPUs (AMD EPYC).", "HSE06 levels in VASP, 4 runs (106 to 108 atoms): 121 to 1,079 s each on 16 vCPUs (AMD EPYC).", "r²SCAN optical spectrum in VASP, 4 runs (106 to 108 atoms): 512 to 825 s each on 16 vCPUs (AMD EPYC).", "r²SCAN response to a field in VASP, with no result, 2 runs: 95 to 96 s each on 16 vCPUs (AMD EPYC)."]}